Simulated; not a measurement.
{"formula": "CsAuCl3", "space_group": "I4/mmm", "property": "relaxed structure and ground state", "method": {"name": "PBE+D3", "program": "dft", "in_general": "The crystal is relaxed with density functional theory in a plane-wave PAW code, using PBE+D3, with spin. That is PBE, a GGA functional, with the D3(BJ) correction for dispersion forces. DFT starts from a learned potential's guess (PET-MAD or PET-OMat) where that lies near the starting structure, and from the starting structure too where the guess goes far. A few collinear magnetic orders are tried wherever a moment survives, and the relaxation keeps the starting symmetry unless such an order lowers it. All this is at 0 K, for perfectly ordered crystals, without zero-point energy, spin–orbit coupling or a Hubbard U."}, "values": {"volume_Å3_per_atom": 30.22, "density_g_per_cm3": 4.79, "formation_energy_eV_per_atom": -1.169, "band_gap_eV": 0.58, "least_direct_gap_eV": 0.61, "magnetic_order": "none"}, "structure": {"cell": {"a": 7.427, "c": 10.955}, "sites": [["Cs", "4d", 0, 0.5, 0.25], ["Au", "2a", 0, 0, 0], ["Au", "2b", 0, 0, 0.5], ["Cl", "4e", 0, 0, 0.2114], ["Cl", "8h", 0.2758, 0.2758, 0]], "relaxed_in": "PBE+D3", "starting_structure": "a measured one from the Crystallography Open Database", "before_relaxation": {"space_group": "I4/mmm", "cell": {"a": 7.49, "c": 10.87}, "sites": [["Cs", "4d", 0, 0.5, 0.25], ["Au", "2a", 0, 0, 0], ["Au", "2b", 0, 0, 0.5], ["Cl", "4e", 0, 0, 0.212], ["Cl", "8h", 0.272, 0.272, 0]]}}, "measured": ["Measured at an unlisted temperature: a = 7.490 Å and c = 10.870 Å (Elliott and Pauling, Journal of the American Chemical Society, 1938; COD 1010201). Cells that old were often given in kX units, and so may be 0.2% too short. The relaxed volume is 0.9% smaller. In the measured cell, the relaxed fractional coordinates put every atom within 0.04 Å of its measured place."], "notes_on_the_results": {"notes": ["Relaxed CsAuCl₃: space group I4/mmm, 10 atoms in the primitive cell, 30.22 Å³ per atom, 4.79 g/cm³", "Neighbours: Cs has 12 Cl (4 at 3.74 and 8 at 3.80 Å) [CsCl₁₂ cuboctahedron]. Au1 has 6 Cl (2 at 2.32 and 4 at 2.90 Å, the nearest two 180° apart). Au2 has 6 Cl (4 at 2.35 and 2 at 3.16 Å) [AuCl₄ square]. Cl1 has 2 Au at 2.32 and 3.16 Å (180° apart) and 4 Cs at 3.74 Å. Cl2 has 2 Au at 2.35 and 2.90 Å (180° apart) and 4 Cs at 3.80 Å.", "Formation energy: −1.169 eV per atom, from bcc Cs (space group Im-3m), fcc Au (space group Fm-3m) and Cl₂ molecules.", "Magnetism: no moments survive from a start with parallel spins.", "Band gap (PBE+D3): 0.58 eV, indirect, from a point near k = (0.4, 0, 0) to a point near k = (0.49, 0, 0). At their nearest, the two edges' k-points lie 0.08 Å⁻¹ apart. The least direct gap is 0.61 eV, at a point near k = (0.47, 0, 0). Here k is in the reciprocal axes of the conventional cell."]}, "run_times": {"this_calculation": ["PBE+D3 single point, 3 runs (10 atoms): from 7 s (3×3×3 k-mesh, spin-polarised) to 9 s (128 k-points) on 4 vCPUs (Intel Xeon), summing to 24 s.", "PBE+D3 relaxation (10 atoms, 75 k-points, 5 steps): 11 s on 4 vCPUs (Intel Xeon).", "PBE+D3 single point with band energies, 3 runs (10 atoms, 75 k-points): from 9 s (bands at 13 k-points) to 13 s (bands at 7 k-points) on 4 vCPUs, summing to 34 s.", "s-dftd3, D3 dispersion energies at several volumes (10 atoms): 1 s on 4 vCPUs (Intel Xeon).", "Together these used 4.7 vCPU-minutes."]}}